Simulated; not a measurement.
{"formula": "Au2(SeO3)2(SeO4)", "space_group": "Cmc2_1", "property": "point defect", "of": {"defect": "Au vacancy"}, "method": {"name": "HSE06 supercell at one k-point, with the atoms held where r²SCAN+rVV10 left them after a search in PBEsol, and corrected for its size", "program": "VASP 6.6.1, with our DFT code for the band gap and the permittivities, and pydefect 0.10.1 for the correction", "known_error": "This sort of defect wasn't checked systematically, but donors' levels deeper than 0.1 eV were 0.3 eV from measured ones on average, and anion vacancies' 0.5 eV."}, "notes": ["Charges from +1 to −1 were calculated, in a supercell of 90 atoms whose images lie 10.4 Å apart. There, at one mean-value k-point, away from Γ, VASP relaxed twelve defect structures with PBEsol, and then, with r²SCAN+rVV10, the best at each charge that the defect held. A relaxation stops, often at its first step in the second functional, once it is predicted to gain under 4 meV more in the first or 8 meV in the second, and that gain is counted. One that runs out of steps may have up to 50 meV left. The size correction (after Kumagai and Oba) uses a static permittivity of 4.3 to 8.4 by axis.", "Each charge's spin was chosen at a k-point that splits degenerate levels, and in PBEsol unless another came close there, so a higher one may be the true one. Only the nearest neighbours are listed, so longer bonds may be left out.", "The remaining notes are on the crystal's structure and ground state.", "In our tests on compounds of Rh, Ir, Pd, Pt or Au with oxygen or a halogen, the gap in r²SCAN+rVV10 was typically 30 to 50% narrower than HSE06's, which may itself be too wide."], "caution": "Some of these results are doubtful; see the notes after them.", "structure": {"cell": {"a": 16.738, "b": 6.293, "c": 8.269}, "sites": [["Au", "8b", 0.1597, 0.0324, 0], ["Se", "4a", 0, 0.1351, 0.6558], ["Se", "8b", 0.1605, 0.4587, 0.3785], ["O", "4a", 0, 0.2349, 0.476], ["O", "4a", 0, 0.2897, 0.8111], ["O", "8b", 0.0793, 0.0362, 0.1783], ["O", "8b", 0.1533, 0.3461, 0.0219], ["O", "8b", 0.1698, 0.2776, 0.535], ["O", "8b", 0.2402, 0.0287, 0.8212]], "relaxed_in": "r²SCAN+rVV10", "starting_structure": "a measured one from the Crystallography Open Database"}, "values": {"host_band_gap_eV": 2.67, "stable_charges": null, "transition_levels": [{"charges": "+1/-1", "above_valence_band_eV": 2.2, "below_conduction_band_eV": 0.47}]}, "ground_state": {"method": "r²SCAN+rVV10", "program": "our DFT code", "energy_above_hull_meV_per_atom": 8, "magnetic_order": "none"}, "notes_on_the_results": {"notes": ["VASP then ran HSE06 on four of the defect's structures and on the perfect cell, with the atoms held. Those are the states that were stable in r²SCAN or might become so, and the hybrid hasn't tested any other charge. The valence-band top is the perfect cell's highest level, moved by r²SCAN's step from its k-point to the true top, and the gap of 2.7 eV is HSE06's by our DFT code. These values leave out spin–orbit coupling, which widens the ground state's gap by 0.08 eV.", "The study in r²SCAN has these doubts. A separate search, for the crystal's doping limits, found this defect lower, with a formation energy at the valence-band top of 7.79 eV at a charge of −2. So which charges are stable isn't settled, nor is any level or energy that this undercuts. The hybrid ran only on its structures, so a level beside a charge of −2 isn't settled here either.", "As the Fermi level rises through the gap, the defect's charge seems to go from +1 to −1. (+1/−1) lies 2.20 eV above the valence-band top and 0.47 eV below the conduction-band bottom. It takes more than one electron at once (negative U), and there the charge 0 lies 0.11 eV higher.", "Counting from the valence-band top, the study from r²SCAN+rVV10's energies, in the same gap, has (+1/−1) at 1.90 eV.", "At a charge of −1, with two unpaired electrons and 82% of the atoms' spin on four O, its 4 nearest O (at first 1.99 Å away) move by up to 0.2 Å inwards. At a charge of +1, one O atom nearby moves 1.7 Å towards the site, and then has 1 Se at 1.61 Å, while 2 other O atoms move 0.9 to 1.6 Å, and 4 atoms have between them formed 2 O–O bonds of 1.44 to 1.47 Å.", "At a charge of +1, HSE06 leaves a force of 1.2 eV/Å, net of any in the perfect cell, on an atom, so that state might gain up to some tenths of an eV by relaxing.", "HSE06 often makes so wide a gap too narrow, by a few tenths of an eV or, in the widest, by over 2 eV, so levels may lie further from one edge or both than is given, and one just inside the true gap may be missed."]}, "run_times": {"this_property": ["Our DFT code, r²SCAN single point (30 atoms, 24 k-points): 29 s on 4 vCPUs (AMD EPYC).", "Our DFT code, r²SCAN single point (30 atoms, 96 k-points): 18 s on 16 vCPUs (AMD EPYC).", "Our DFT code, r²SCAN single point with band energies (30 atoms, 24 k-points, bands at 49 k-points): 26 s on 16 vCPUs (AMD EPYC).", "Our DFT code, r²SCAN single point with band energies, 2 runs (30 atoms): 30 s (24 k-points, bands at 8 k-points) and 31 s (48 k-points, bands at 4 k-points) on 4 vCPUs.", "Our DFT code, HSE06 single point (30 atoms, 48 k-points): 2.3 min on 32 vCPUs (AMD EPYC).", "Our DFT code, r²SCAN DFPT Γ-point phonons, permittivity and Born charges with their ground state (30 atoms, 48 k-points, further k-points of its own for the field's response): 12 s on one H100 GPU.", "pydefect, finite-size charge corrections, 18 runs: 2 to 4 s each on 4 vCPUs, summing to 50 s.", "Its runs, timed or not, include those on the perfect crystal, and the semilocal search for the defect's structures."]}}